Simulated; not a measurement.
{"property": "hyperfine couplings of a paramagnetic defect, as ESR and ENDOR would see them", "host": "α-quartz SiO₂", "formula": "SiO2", "defect": "an interstitial C", "symbol": "C_i", "charge": 1, "spin_S": "1/2", "method": "Every coupling is calculated by DFT, and not measured, in the plane-wave PAW program VASP 6.6.1 (a patched build), with the tensors as in Szász, Hornos, Marsman and Gali (Phys. Rev. B 88, 075202). Each is under its method's name: the screened hybrid HSE06; DD-PBE0, an unscreened hybrid with a share of 1/ε∞ = 0.417 of exact exchange (with ε∞ from r²SCAN in our DFT code); the meta-GGA r²SCAN; or the GGA PBEsol. With less exact exchange a trapped carrier tends to spread further. The cell has 144 sites, on r²SCAN's lattice from our DFT code, with the Γ point alone, a cutoff of 400 eV and the PAW files C, O and Si_GW. The starting structure and the spin came from an earlier search over sites, shapes and spins, in r²SCAN and HSE06 in our DFT code. HSE06 relaxed it at that spin, aiming at forces under 0.05 eV/Å. Each method was then made self-consistent at that one structure and spin, from HSE06's orbitals. The contact term includes VASP's perturbative term for the core's polarisation at C and O, which VASP finds with a GGA's potential in every method. It leaves out the frozen core's polarisation at Si. The calculation is scalar-relativistic, with no spin–orbit coupling, and so has no g shift and no orbital term. It has no vibrations either. Nuclear spins, moments and abundances are from EasySpin's table, after Stone (IAEA INDC(NDS)-0658 and 0650).", "lab_check": "For nuclei other than transition-metal guests' own, the method passed its check against 73 measured couplings of 45 centres: HSE06's median error in a coupling's size was 7%, with 65 within 30%. DD-PBE0's was 7%, r²SCAN's 10% and PBEsol's 19%. HSE06's median error in 16 measured quadrupole couplings' sizes was 8%, and 58 of 71 centres had the point group of their source's model. Signs weren't checked, and many of the measured values were read from abstracts or from others' tables. Another 8 measured centres have no finished calculation.", "known_error": "In tests in HSE06 on a few centres, the largest coupling of the atom with the most spin changed by up to 7% in a cell twice as large (5 centres, in SiC, AlN, Si₃N₄ and HfO₂), by up to 3% with a higher cutoff and finer grids (9 centres), and by under 1% when relaxed further (10). In the first two of those tests, weaker couplings changed by up to 11% and 6%. All of those were at the Γ point. For five more centres in smaller cells of InGaZnO₄, In₂O₃ and ZnO, three of them at a mean-value point, the higher cutoff and finer grids changed none by over 4%. In narrower gaps the spin reaches further, and the errors are larger: for Se⁺ in Si, in PBEsol, 512 sites on a mesh changed the nearest Si's coupling by about 20%, and a weaker one by over a factor of two. Each PAW file was tested on a few small radicals or free ions, against all-electron X2C in PySCF in the same functional, with the coupling's operator by our own code. Each isotope below has VASP's error in a for the worst test with s-like spin, and for the worst with pure p or d spin, whose a comes from polarisation alone, where there was such a test. Those errors are percentages of the all-electron HSE06 value, and a positive one lies on the side away from zero. With p or d spin, much of r²SCAN's and PBEsol's difference from HSE06 in a is this error in the core's treatment, so b and the atoms' spins compare the functionals more fairly. The field gradients weren't tested in that way. Quadrupole couplings of B, Zn, Ga, Ge and In may be somewhat off. Searching 47 defects again, with three times the random moves, found a state that was over 0.1 eV lower at 5 of their 154 stable charges (3%), all in oxides.", "definitions": "Couplings are for H = S·A·I, with the state's whole spin S, and include the sign of the isotope's magnetic moment. The isotropic part a is the contact term. The axial part b is half of the dipolar principal value of largest size, so an axial tensor has a + 2b along its axis and a − b across it. At g = 2, 28.0 MHz splits a line by 1 mT. Vzz is the electric field gradient's principal value of largest size, and η is |Vxx − Vyy|/|Vzz|. In the methods other than HSE06, b and Vzz are from the principal values whose axes lie nearest to HSE06's. An atom's spin is the net spin, in electrons, of all the space that is nearer to it than to any other atom, so a vacancy's is shared among its neighbours. The parts by angular momentum are those within its PAW sphere, which misses much of a diffuse orbital and can take in some of a neighbour's. Places are in Å from the defect's middle. They and the axes are in the Cartesian frame of the primitive cell below. A small v is a vacancy.", "notes": ["The search met a lower state, at this charge or another, in which the host had rearranged further or another defect had formed. That state wasn't taken as a start.", "A list of an atom's neighbours stops at twelve, so more can lie within its range of lengths."], "structure_in_HSE06": {"in_words": "One O lies between the sites, with 1 C at 1.17 Å, 7 O at 2.56 to 3.03 Å and 4 Si at 2.64 to 3.03 Å. One C lies on a 2-fold site of O, with 1 O at 1.17 Å and 2 Si at 1.97 to 2.00 Å. Those two atoms are 1.17 Å apart.", "atoms_as_element_x_y_z_spin": ["O -0.56 0.09 0.16 0.46", "C 0.56 -0.09 -0.16 0.22", "Si 1.87 1.14 0.64 0.10", "Si 0.65 -1.59 -1.48 0.10"]}, "spin_on_all_atoms_by_element": {"HSE06": {"C": 0.22, "O": 0.58, "Si": 0.2}, "DD-PBE0": {"C": 0.2, "O": 0.6, "Si": 0.2}, "r²SCAN": {"C": 0.21, "O": 0.59, "Si": 0.2}, "PBEsol": {"C": 0.24, "O": 0.57, "Si": 0.19}}, "isotopes": {"¹⁷O": {"I": "5/2", "γ/2π_MHz/T": -5.774, "Q_barn": -0.0256, "natural_abundance_percent": 0.038, "tests_on_radicals": {"with s-like spin": {"all_electron_a_in_HSE06_MHz": -275, "VASP's_error_percent": {"HSE06": 3, "r²SCAN": 15, "PBEsol": 6}}, "with pure p spin": {"all_electron_a_in_HSE06_MHz": -58.8, "VASP's_error_percent": {"HSE06": 5, "r²SCAN": 69, "PBEsol": 19}}, "VASP's_error_in_b_in_HSE06_percent": 2}}, "¹³C": {"I": "1/2", "γ/2π_MHz/T": 10.708, "natural_abundance_percent": 1.07, "tests_on_radicals": {"with s-like spin": {"all_electron_a_in_HSE06_MHz": 288, "VASP's_error_percent": {"HSE06": 1, "r²SCAN": 9, "PBEsol": 5}}, "with pure p spin": {"all_electron_a_in_HSE06_MHz": 83.2, "VASP's_error_percent": {"HSE06": 5, "r²SCAN": 40, "PBEsol": 19}}, "VASP's_error_in_b_in_HSE06_percent": 3}}, "²⁹Si": {"I": "1/2", "γ/2π_MHz/T": -8.465, "natural_abundance_percent": 4.6832, "tests_on_radicals": {"with s-like spin": {"all_electron_a_in_HSE06_MHz": -416, "VASP's_error_percent": {"HSE06": 1, "r²SCAN": -5, "PBEsol": 2}}, "with pure p spin": {"all_electron_a_in_HSE06_MHz": -145, "VASP's_error_percent": {"HSE06": 3, "r²SCAN": -15, "PBEsol": 8}}, "VASP's_error_in_b_in_HSE06_percent": -1}}}, "about_the_shells": "No symmetry was imposed on the runs. The approximate point group has those of the crystal's operations that keep the nearby atoms within 0.07 Å (0.2 Å in a flexible network, if its bonds match), and the main spins and their couplings within 15%, in HSE06 or on a mesh if one was run. Spins and tensors are averaged over it, since the supercell and its k-point often have less symmetry than the defect. Where they split like nuclei by more than that, the group found is too low. A shell is the nuclei of one element that lie about as far from the defect's middle and whose principal values match within about 5% of the largest, by symmetry or by chance. Its values are their mean, and its place, neighbours and axis are those of one of them. Only the defect's own atoms, those with the most spin and the most strongly coupled are given, and none that lies nearly as close to the defect's image in the next cell. The values are for one frozen structure, whose spin can be gathered on fewer atoms than ESR finds. A real centre that hops or tunnels between like distortions shows their average, and one on another of the host's sites may differ.", "approximate_point_group": "C1", "shells": [{"nucleus": "¹⁷O", "count": 1, "role": "the defect's own and the one with the most spin in HSE06", "place_Å": "-0.56 0.09 0.16", "neighbours": "1 C at 1.17 Å", "spin_on_each_atom": {"HSE06": 0.456, "DD-PBE0": 0.492, "r²SCAN": 0.443, "PBEsol": 0.399}, "spin_in_its_sphere_in_HSE06": {"s": 0.006, "p": 0.387}, "isotropic_a_MHz": {"HSE06": -29.0, "DD-PBE0": -44.0, "r²SCAN": -44.2}, "core's_part_of_a_in_HSE06_MHz": 69.1, "axial_b_MHz": {"HSE06": -78.3, "DD-PBE0": -83.9, "r²SCAN": -74.4, "PBEsol": -68.1}, "principal_values_in_HSE06_MHz": [-186, 54.6, 44.0], "axis_of_b_in_HSE06": "0.27 0.75 0.60", "quadrupole_coupling_eQVzz/h_MHz": {"HSE06": -3.98, "DD-PBE0": -3.5, "r²SCAN": -4.18, "PBEsol": -4.58}, "η_in_HSE06": 0.46}, {"nucleus": "¹³C", "count": 1, "role": "the defect's own", "place_Å": "0.56 -0.09 -0.16", "from_the_nearest_atom_with_the_most_spin_Å": 1.17, "neighbours": "1 O at 1.17 Å and 2 Si at 1.97 to 2.00 Å", "spin_on_each_atom": {"HSE06": 0.221, "DD-PBE0": 0.203, "r²SCAN": 0.215, "PBEsol": 0.238}, "spin_in_its_sphere_in_HSE06": {"s": -0.005, "p": 0.096}, "isotropic_a_MHz": {"HSE06": -64.1, "DD-PBE0": -76.3, "r²SCAN": -54.6, "PBEsol": -36.2}, "core's_part_of_a_in_HSE06_MHz": -23.9, "axial_b_MHz": {"HSE06": 27.0, "DD-PBE0": 26.5, "r²SCAN": 28.2, "PBEsol": 26.1}, "principal_values_in_HSE06_MHz": [-97.4, -84.7, -10.1], "axis_of_b_in_HSE06": "0.26 0.75 0.61"}, {"nucleus": "²⁹Si", "count": 1, "place_Å": "1.87 1.14 0.64", "from_the_nearest_atom_with_the_most_spin_Å": 2.69, "neighbours": "3 O at 1.58 Å and 1 C at 1.97 Å", "spin_on_each_atom": {"HSE06": 0.096, "DD-PBE0": 0.097, "r²SCAN": 0.096, "PBEsol": 0.092}, "spin_in_its_sphere_in_HSE06": {"s": 0.019, "p": 0.043, "d": 0.018}, "isotropic_a_MHz": {"HSE06": -166, "DD-PBE0": -166, "r²SCAN": -175, "PBEsol": -171}, "axial_b_MHz": {"HSE06": -16.3, "DD-PBE0": -16.8, "r²SCAN": -16.1, "PBEsol": -15.2}, "principal_values_in_HSE06_MHz": [-199, -150, -150], "axis_of_b_in_HSE06": "0.68 0.61 0.39"}, {"nucleus": "²⁹Si", "count": 1, "place_Å": "0.65 -1.59 -1.48", "from_the_nearest_atom_with_the_most_spin_Å": 2.64, "neighbours": "3 O at 1.58 to 1.59 Å and 1 C at 2.00 Å", "spin_on_each_atom": {"HSE06": 0.096, "DD-PBE0": 0.097, "r²SCAN": 0.096, "PBEsol": 0.093}, "spin_in_its_sphere_in_HSE06": {"s": 0.018, "p": 0.039, "d": 0.02}, "isotropic_a_MHz": {"HSE06": -158, "DD-PBE0": -157, "r²SCAN": -167, "PBEsol": -165}, "axial_b_MHz": {"HSE06": -15.2, "DD-PBE0": -15.8, "r²SCAN": -14.9, "PBEsol": -13.8}, "principal_values_in_HSE06_MHz": [-189, -143, -143], "axis_of_b_in_HSE06": "0.02 0.76 0.65"}, {"nucleus": "¹⁷O", "count": 1, "place_Å": "2.15 -1.70 -1.95", "from_the_nearest_atom_with_the_most_spin_Å": 3.87, "neighbours": "2 Si at 1.58 to 1.64 Å", "spin_on_each_atom": {"HSE06": 0.025, "DD-PBE0": 0.022, "r²SCAN": 0.028, "PBEsol": 0.03}, "spin_in_its_sphere_in_HSE06": {"s": 0.001, "p": 0.021}, "isotropic_a_MHz": {"HSE06": -11.6, "DD-PBE0": -12.1, "r²SCAN": -13.3, "PBEsol": -11.1}, "core's_part_of_a_in_HSE06_MHz": 3.48, "axial_b_MHz": {"HSE06": -4.67, "DD-PBE0": -4.25, "r²SCAN": -5.18, "PBEsol": -5.35}, "principal_values_in_HSE06_MHz": [-21.0, -7.07, -6.87], "axis_of_b_in_HSE06": "-0.46 0.67 0.58", "quadrupole_coupling_eQVzz/h_MHz": {"HSE06": -5.1, "DD-PBE0": -5.21, "r²SCAN": -4.84, "PBEsol": -4.79}, "η_in_HSE06": 0.13}, {"nucleus": "¹⁷O", "count": 1, "place_Å": "2.71 1.57 -0.63", "from_the_nearest_atom_with_the_most_spin_Å": 3.67, "neighbours": "2 Si at 1.58 to 1.63 Å", "spin_on_each_atom": {"HSE06": 0.017, "DD-PBE0": 0.015, "r²SCAN": 0.019, "PBEsol": 0.021}, "spin_in_its_sphere_in_HSE06": {"s": 0.002, "p": 0.014}, "isotropic_a_MHz": {"HSE06": -13.6, "DD-PBE0": -13.6, "r²SCAN": -14.6, "PBEsol": -13.4}, "core's_part_of_a_in_HSE06_MHz": 2.21, "axial_b_MHz": {"HSE06": -3.31, "DD-PBE0": -3.04, "r²SCAN": -3.59, "PBEsol": -3.7}, "principal_values_in_HSE06_MHz": [-20.2, -10.3, -10.2], "axis_of_b_in_HSE06": "0.87 0.48 -0.12", "quadrupole_coupling_eQVzz/h_MHz": {"HSE06": -4.8, "DD-PBE0": -4.91, "r²SCAN": -4.53, "PBEsol": -4.48}, "η_in_HSE06": 0.24}, {"nucleus": "¹⁷O", "count": 1, "place_Å": "0.12 -2.77 -0.57", "from_the_nearest_atom_with_the_most_spin_Å": 3.03, "neighbours": "2 Si at 1.58 to 1.64 Å", "spin_on_each_atom": {"HSE06": 0.021, "DD-PBE0": 0.018, "r²SCAN": 0.024, "PBEsol": 0.027}, "spin_in_its_sphere_in_HSE06": {"s": 0.001, "p": 0.018}, "isotropic_a_MHz": {"HSE06": -10.1, "DD-PBE0": -10.4, "r²SCAN": -11.5, "PBEsol": -9.57}, "core's_part_of_a_in_HSE06_MHz": 3.02, "axial_b_MHz": {"HSE06": -4.21, "DD-PBE0": -3.74, "r²SCAN": -4.64, "PBEsol": -4.89}, "principal_values_in_HSE06_MHz": [-18.5, -5.9, -5.83], "axis_of_b_in_HSE06": "0.34 0.91 0.21", "quadrupole_coupling_eQVzz/h_MHz": {"HSE06": -5.43, "DD-PBE0": -5.55, "r²SCAN": -5.15, "PBEsol": -5.09}, "η_in_HSE06": 0.25}, {"nucleus": "¹⁷O", "count": 1, "place_Å": "2.64 0.30 1.73", "from_the_nearest_atom_with_the_most_spin_Å": 3.57, "neighbours": "2 Si at 1.58 to 1.63 Å", "spin_on_each_atom": {"HSE06": 0.025, "DD-PBE0": 0.022, "r²SCAN": 0.028, "PBEsol": 0.031}, "spin_in_its_sphere_in_HSE06": {"s": 0.001, "p": 0.022}, "isotropic_a_MHz": {"HSE06": -7.97, "DD-PBE0": -8.6, "r²SCAN": -9.59, "PBEsol": -7.08}, "core's_part_of_a_in_HSE06_MHz": 3.68, "axial_b_MHz": {"HSE06": -4.83, "DD-PBE0": -4.37, "r²SCAN": -5.35, "PBEsol": -5.51}, "principal_values_in_HSE06_MHz": [-17.6, -3.22, -3.07], "axis_of_b_in_HSE06": "0.72 0.24 0.65", "quadrupole_coupling_eQVzz/h_MHz": {"HSE06": -5.28, "DD-PBE0": -5.41, "r²SCAN": -4.98, "PBEsol": -4.95}, "η_in_HSE06": 0.4}], "agreement_between_methods": {"about": "Each is against HSE06. The overlap is 1 − Σ|s − s′|/Σ(|s| + |s′|) over all atoms, and is 1 where their spins are the same. The counts and the mean are over the shells above that have a principal value of 5 MHz or more in HSE06, and the mean is of the changes' sizes, in the principal value whose axis lies nearest to that of HSE06's largest.", "DD-PBE0": {"overlap_of_the_atoms'_spins": 0.96, "shells_with_the_same_sign_of_a": "8 of 8", "same_strongest_shell": false, "mean_change_in_the_largest_principal_value_percent": 5}, "r²SCAN": {"overlap_of_the_atoms'_spins": 0.98, "shells_with_the_same_sign_of_a": "8 of 8", "same_strongest_shell": true, "mean_change_in_the_largest_principal_value_percent": 8}, "PBEsol": {"overlap_of_the_atoms'_spins": 0.94, "shells_with_the_same_sign_of_a": "8 of 8", "same_strongest_shell": true, "mean_change_in_the_largest_principal_value_percent": 9}}, "host_crystal": {"space_group": "P3_221", "primitive_cell_Å": ["4.9192 0.0000 0.0000", "-2.4596 4.2602 0.0000", "0.0000 0.0000 5.4160"], "supercell_matrix": [[-2, 1, 0], [-2, -3, 0], [2, 1, 2]], "nearest_image_Å": 13}, "run_times": ["a rough start in PBEsol or PBEsol+U, an HSE06 relaxation, and the couplings in HSE06 and then in the three other methods, in VASP (145 atoms): 7,245 s on 16 vCPUs (AMD EPYC)."]}